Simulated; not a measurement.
{"formula": "LaNbO4", "space_group": "Cmc2_1", "property": "refractive index and optical absorption", "method": {"name": "r²SCAN by independent particles, moved to HSE06's gap, without excitons, local fields, phonons or spin–orbit coupling", "program": "dft", "known_error": "In our tests on 54 crystals with direct gaps over 1.2 eV, it missed the refractive index measured below the gap by 3% on average, while Abbe numbers were about a quarter too high, and absorption near the edge was often only half the measured."}, "notes": ["r²SCAN misplaces the f levels of La, so the transitions from or to them are unreliable.", "The onsets share the error of HSE06's gap. In our tests on 35 oxides of early transition metals to which it gave over 4 eV, HSE06's gap was always wider than the measured one, mostly an edge of absorption, by 1.0 eV on average.", "The remaining notes are on the crystal's structure and ground state.", "In a wide-gap oxide of Ti, V, Nb, Ta, Mo or W, the gap in r²SCAN is typically 0 to 15% below the measured edge of absorption, by our tests."], "caution": "The crystal's structure or ground state is in some doubt; see the notes after the results.", "values": {"refractive_index_at_long_wavelengths": 2.17, "electronic_permittivity": 4.69, "refractive_index_at_589_nm": 2.23, "refractive_index_at_589_nm_by_polarisation": {"along a": 2.24, "along b": 2.23, "along c": 2.2}, "birefringence_at_long_wavelengths": 0.035, "birefringence_at_589_nm": 0.045, "abbe_number": 28, "onset_of_direct_absorption_at_1_per_μm_eV": 4.67, "onset_above_band_gap_eV": 0.25, "onset_of_direct_absorption_at_10_per_μm_eV": 5.09, "direct_absorption_at_589_nm_per_μm": 0, "efficiency_of_an_ideal_solar_cell_0.5_μm_thick_by_direct_absorption_percent": 0.0}, "measured": ["Measured on LaNbO4 (C2/c): refractive index 2.2 (at 589 nm, greatest principal value).", "Measured on LaNbO4 (fergusonite, C2/c): refractive index 2.187 (single crystal, greatest principal value).", "Measured on LaNbO4 (C2/c): refractive index 2.105 (at 589 nm, middle principal value).", "Measured on LaNbO4 (fergusonite, C2/c): refractive index 2.094 (single crystal, middle principal value).", "Measured on LaNbO4 (fergusonite, C2/c): refractive index 2.077 (single crystal, least principal value)."], "structure": {"cell": {"a": 3.947, "b": 14.639, "c": 5.682}, "sites": [["La", "4a", 0, 0.1702, 0], ["Nb", "4a", 0, 0.4148, 0.0497], ["O", "4a", 0, 0.0861, 0.5923], ["O", "4a", 0, 0.2998, 0.2585], ["O", "4a", 0, 0.3377, 0.7868], ["O", "4a", 0, 0.4682, 0.4037]], "relaxed_in": "r²SCAN", "starting_structure": "a calculated one from the Alexandria database"}, "ground_state": {"method": "r²SCAN", "program": "dft", "energy_above_hull_meV_per_atom": 33, "magnetic_order": "none"}, "notes_on_the_results": {"notes": ["Every transition is moved up by 1.01 eV, which makes the least direct gap 4.62 eV, as in HSE06. The band gap in HSE06 is 4.42 eV, and without phonons nothing is absorbed between the two.", "The transition across r²SCAN's least direct gap, at Γ, is forbidden or nearly so: its Kane energy 2|p|²/m is under 0.01 eV. The first transition at that point whose mean Kane energy is 1 eV or more lies 0.71 eV higher.", "Some polarisation reaches 1 per μm at 4.65 eV, and at 4.82 eV all of them do, a spread of 0.17 eV. By axis, it is first reached at 4.65 eV along a, 4.77 eV along b and 4.82 eV along c.", "Up to 12 eV, the mean ε₂, smoothed, has peaks of 7.0 at 6.4 eV, 4.1 at 8.4 eV and 6.0 at 10.5 eV.", "The remaining notes are on the crystal's structure and ground state.", "The crystal lies 33 meV per atom above another structure of this formula, a measured one (COD 1525401) in space group C2/c."]}, "run_times": {"this_property": ["HSE06 single point with band energies (12 atoms, 36 k-points, bands at 6 k-points): 24 s on 16 vCPUs (AMD EPYC).", "r²SCAN single point with independent-particle optics, 2 runs (12 atoms, 135 k-points): 31 s (1 k-point for the optics, 56 empty bands) and 4.8 min (70 empty bands) on 4 vCPUs (AMD EPYC).", "Together these used 28 vCPU-minutes."]}}